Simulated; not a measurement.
{"formula": "Na2TlRhCl6", "space_group": "R3", "property": "refractive index and optical absorption", "method": {"name": "r²SCAN+rVV10 by independent particles, moved to HSE06's gap, without excitons, local fields, phonons or spin–orbit coupling", "program": "dft", "known_error": "In our tests on 54 crystals with direct gaps over 1.2 eV, it missed the refractive index measured below the gap by 3% on average, while Abbe numbers were about a quarter too high, and absorption near the edge was often only half the measured."}, "notes": ["If p, d or f levels of Tl form a band edge, spin–orbit coupling mixes them, which can brighten a weak or forbidden transition, though not one that parity forbids.", "If this gap lies between the filled and the empty d levels of Rh, excitations within that shell can absorb light far below it.", "The onsets share the error of HSE06's gap. In our tests on 13 compounds of Ru, Rh or Os without moments, to which it gave under 2.3 eV, HSE06's gap was always wider than the measured one, by 0.35 eV on average.", "In our tests on five halides of Tl or Pb, HSE06's gap with the coupling was 0.4 to 1.0 eV narrower than the measured one.", "Coordinates of k are in the reciprocal axes of the conventional cell.", "The remaining notes are on the crystal's structure and ground state.", "In our tests on compounds of Rh, Ir, Pd, Pt or Au with oxygen or a halogen, the gap in r²SCAN+rVV10 was typically 30 to 50% narrower than HSE06's, which may itself be too wide."], "values": {"refractive_index_at_long_wavelengths": 1.95, "electronic_permittivity": 3.79, "refractive_index_at_589_nm": 2.04, "refractive_index_at_589_nm_by_polarisation": {"across c": 2.03, "along c": 2.05}, "birefringence_at_long_wavelengths": 0.015, "birefringence_at_589_nm": 0.023, "abbe_number": 12, "onset_of_direct_absorption_at_1_per_μm_eV": 3.17, "onset_above_band_gap_eV": 0.2, "onset_of_direct_absorption_at_10_per_μm_eV": 3.2, "direct_absorption_at_589_nm_per_μm": 0, "efficiency_of_an_ideal_solar_cell_0.5_μm_thick_by_direct_absorption_percent": 2.8}, "structure": {"cell": {"a": 6.811, "c": 18.701}, "sites": [["Na", "3a", 0, 0, 0], ["Na", "3a", 0, 0, 0.4761], ["Tl", "3a", 0, 0, 0.1874], ["Rh", "3a", 0, 0, 0.6675], ["Cl", "9b", -0.0078, 0.2824, 0.7392], ["Cl", "9b", 0.0354, 0.7438, 0.5919]], "relaxed_in": "r²SCAN+rVV10", "starting_structure": "a calculated one from the Alexandria database"}, "ground_state": {"method": "r²SCAN+rVV10", "program": "dft", "energy_above_hull_meV_per_atom": 67, "magnetic_order": "none"}, "notes_on_the_results": {"notes": ["Every transition is moved up by 1.12 eV, which makes the least direct gap 3.17 eV, as in HSE06. The band gap in HSE06 is 2.97 eV, and without phonons nothing is absorbed between the two.", "The transition across r²SCAN+rVV10's least direct gap, at a point near k = (0.36, 0.09, 1.13), is weak: its Kane energy 2|p|²/m is 0.13 eV, as a mean over polarisations (0.17 across c and 0.04 along c). No transition at that point up to 3.0 eV higher has a mean Kane energy of 1 eV. But absorption is strong just above that gap, so the transition across the least direct gap doesn't describe the edge.", "Up to 10 eV, the mean ε₂, smoothed by 0.1 eV, has peaks of 2.0 at 3.4 eV, 1.7 at 4.0 eV, 4.1 at 5.0 eV and 6.9 at 6.5 eV.", "Sunlight (AM1.5G) offers 2.0 mA/cm² above the band gap of 2.97 eV, of which a film 500 nm thick on a mirror, with no reflection at its front, absorbs 1.1 by direct transitions. With only the radiative loss of a perfect absorber with that gap, a film's efficiency would be 2.8%."]}, "run_times": {"this_property": ["HSE06 single point with band energies (10 atoms, 50 k-points, bands at 3 k-points): 46 s on 16 vCPUs (Intel Xeon).", "r²SCAN+rVV10 single point with independent-particle optics (10 atoms, 4×4×4 k-mesh, 96 bands, k·p interpolation between the k-points): 49 s on 4 vCPUs (Intel Xeon).", "r²SCAN+rVV10 single point with independent-particle optics (10 atoms, 4×4×4 k-mesh, 1 k-point for the optics, 23 empty bands): 55 s on 4 vCPUs (Intel Xeon).", "Together these used 19 vCPU-minutes."]}}